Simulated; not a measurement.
{"formula": "Ir2InB2", "space_group": "Fddd", "property": "Bader charges", "method": {"name": "r²SCAN, with Bader's analysis of the density", "program": "our DFT code", "known_error": "In our tests on over 100 crystals, our DFT code's and VASP's mean charges of an element differed by 0.01 e in the median, and by about 0.3 e at most, in perchlorates, where our DFT code's match a calculation with all the electrons."}, "notes": ["A Bader charge is not an oxidation state: in a salt it's usually smaller, and in an alloy it also counts how the atoms share the space.", "Our own script averages the atoms' charges, and gives any maximum of the density on a bond between two like atoms of a non-metal or metalloid to those atoms.", "Electrons between the atoms, as in an electride, count as an atom's unless the density has a maximum there.", "The values leave out spin–orbit coupling."], "caution": "The crystal's structure or ground state is in some doubt; see the notes after the results.", "values": {"mean_charges_e": {"Ir": -0.79, "In": 1.05, "B": 0.27}, "mean_basin_volumes_Å3": {"Ir": 18.7, "In": 16.2, "B": 7.8}}, "structure": {"origin_choice": 2, "cell": {"a": 4.983, "b": 9.49, "c": 11.716}, "sites": [["Ir", "16g", 0.125, 0.125, 0.5035], ["In", "8a", 0.125, 0.125, 0.125], ["B", "16f", 0.125, 0.4498, 0.125]], "relaxed_in": "r²SCAN", "starting_structure": "a calculated one from the Alexandria database"}, "ground_state": {"method": "r²SCAN", "program": "our DFT code", "energy_above_hull_meV_per_atom": 27, "magnetic_order": "none"}, "notes_on_the_results": {"notes": ["The remaining notes are on the crystal's structure and ground state.", "Another structure of this formula, one from OQMD in space group I4/mmm, lies 14 meV per atom below the crystal."]}, "run_times": {"this_property": ["Our DFT code, r²SCAN single point with Bader charges (10 atoms, 768 k-points): 40 s on 4 vCPUs (AMD EPYC)."]}}